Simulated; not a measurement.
{"formula": "Rb2K3PuO6", "space_group": "C2/m", "property": "magnetic ground state among collinear orders", "method": {"name": "r²SCAN", "program": "dft", "known_error": "On compounds of Ce, Yb and the actinides in our tests, it told rightly whether a magnet has a net moment or is an antiferromagnet in 29 of 41, and gave moments to 30 of 43 that have no magnetic order."}, "notes": ["The moments are spins alone, and a site's is that within a sphere whose radius is about 0.4 of its atom's shortest bond.", "A label such as O1 counts that element's sites, in the structure's order.", "The values with spin–orbit coupling rest on a further run, with no atom moved and the spins started along c. All the others leave it out. A small change in an actinide's spin doesn't show that the coupling matters little.", "A partly filled 5f shell has several states in r²SCAN, and a calculation can end in one that is up to 0.1 eV per atom above the lowest, with another gap and another ranking of the magnetic orders.", "The moments on plutonium are the spins alone, without the orbital moment, which opposes the spin and is usually as large or larger. The real moments on plutonium, and their order, may be quite different, or they may vanish.", "r²SCAN puts the filled 5f levels of plutonium too high and the empty ones too low, so the real gap may be much wider than r²SCAN's, as it was by 1.5 to 2 eV in our tests of three dioxides.", "With spin–orbit coupling a gap in r²SCAN is usually too narrow, so it needn't be nearer the real one than the gap without."], "caution": "Some of these results are doubtful; see the notes after them.", "structure": {"cell": {"a": 6.741, "b": 11.561, "c": 6.341, "beta": 111.76}, "sites": [["Rb", "4g", 0, 0.1668, 0], ["K", "2c", 0, 0, 0.5], ["K", "4h", 0, 0.3377, 0.5], ["Pu", "2b", 0, 0.5, 0], ["O", "4i", 0.322, 0, 0.1923], ["O", "8j", 0.1901, 0.3765, 0.2047]], "relaxed_in": "r²SCAN", "starting_structure": "a calculated one from the Alexandria database"}, "values": {"magnetic_order": "ferromagnetic", "kind_of_order_is_decided_in_this_method": false, "net_moment_μB_per_formula_unit": 1.0, "magnetisation_T": 0.051, "site_moments_μB": {"Pu": 1.2, "O1": -0.07, "O2": -0.07}, "with_spin_orbit": {"sizes_of_spin_moments_μB": {"Pu": 1.11}, "net_spin_moment_μB_per_formula_unit": 0.97}, "without_it_on_the_same_k_points": {"sizes_of_spin_moments_μB": {"Pu": 1.2}, "net_spin_moment_μB_per_formula_unit": 1.0}}, "ground_state": {"method": "r²SCAN", "program": "dft", "energy_above_hull_meV_per_atom": 11}, "notes_on_the_results": {"notes": ["The lowest orders that were compared lie within 1 meV per magnetic atom of each other, so in this method the crystal would order only below about 10 K, if at all, unless other pairs of spins couple more strongly.", "The magnetic order is undecided, since the lowest states are too close to rank with confidence. One of them has opposed spins and no net moment, and the values are for another.", "This is the lowest state found from seven collinear starts. With the full k-points, and relaxed only where that promised a gain, the best other state, in which the share of Pu–Pu pairs that are opposed is none at 6.34 Å and all at 6.69 Å, lies within 0.1 meV per Pu of it."]}}